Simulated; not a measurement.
{"formula": "YAgP2", "space_group": "P4/nmm", "property": "orbital make-up of the electronic states", "method": {"name": "r²SCAN, with Löwdin's projections of the states", "program": "our DFT code", "known_error": "In our tests on 61 crystals, our DFT code and VASP agreed within 0.05 eV on a centre and 1 point on a share nine times in ten, but another choice of orbitals often changes a share by 10 to 60% of itself, and typically moves a centre by 0.1 eV, or by 0.3 for an early metal's d and 0.7 for a metal's p."}, "notes": ["Our DFT code projects the states on free atoms' orbitals, made orthogonal by Löwdin's method, and our own script averages over energy, so counts and shares are approximate.", "A shell's centre is the mean energy of the middle 80% of its filled states, over all its element's atoms, and its marks are the means around their 10% and 90% points. Its count includes its share of the bonds, so a formally empty shell has one too.", "Energies are from the Fermi level, and states are counted down to −12 eV, or −17 for Y 4d and P 3p. A shell may have gaps between its marks, so its centre is a mean and needn't be a level. Weight in a distant band can pull a mark far out, and the centre too.", "Densities of states are of both spins, and are converged to about 5%, except beside narrow peaks and in dips. Those at the Fermi level are averaged over about 0.1 eV, so beside a steep edge they take in its tail.", "The rest of the states lies in shells that aren't named, such as most elements' outer s, or in no orbital, as between the atoms. Most metals' empty p shells aren't projected on, so their neighbours' counts and shares take in part of that weight.", "The d shell of Y is wide enough to take in part of the neighbours' states, so its weight in the filled states and at the Fermi level can be too high."], "values": {"filled_shells": {"Y 4d": {"electrons_per_atom": 2.1, "centre_eV": null, "lower_mark_eV": null, "upper_mark_eV": -0.7}, "Ag 4d": {"electrons_per_atom": 9.8, "centre_eV": -4.77, "lower_mark_eV": -6.1, "upper_mark_eV": -2.8}, "P 3p": {"electrons_per_atom": 3.7, "centre_eV": -2.73, "lower_mark_eV": -5.9, "upper_mark_eV": -0.7}}, "states_at_the_fermi_level_per_eV_per_atom": 0.21, "mean_states_per_eV_per_atom_in_ranges_from_the_fermi_level": {"−1.5 to 0 eV": 0.58, "−0.3 to 0 eV": 0.2, "0 to 0.3 eV": 0.18, "0 to 1.5 eV": 0.13}, "shares_at_the_fermi_level_percent": {"P 3p": 69, "Y 4d": 15, "Ag 4d": 6, "the rest": 9}, "states_at_the_fermi_level_per_eV_per_atom_of_its_element": {"Y 4d": 0.13, "Ag 4d": 0.05, "P 3p": 0.29}}, "structure": {"origin_choice": 2, "cell": {"a": 3.818, "c": 10.317}, "sites": [["Y", "2c", 0.25, 0.25, 0.2803], ["Ag", "2a", 0.75, 0.25, 0], ["P", "2b", 0.75, 0.25, 0.5], ["P", "2c", 0.25, 0.25, 0.817]], "relaxed_in": "r²SCAN", "starting_structure": "a calculated one from the Alexandria database"}, "ground_state": {"method": "r²SCAN", "program": "our DFT code", "energy_above_hull_meV_per_atom": 135, "magnetic_order": "none"}, "notes_on_the_results": {"notes": ["Part of Y 4d lies far down, among the s bands, which pull its lower mark down to −9.6 eV, and can pull its centre too, which comes out at −3.06 eV, so neither is given as a value.", "Within 1.5 eV of the Fermi level the density of states, per eV and atom and averaged over about 0.1 eV, is highest (0.81) at the lower end of that range. Within 1.5 eV of the Fermi level it is lowest (0.098) at +0.65 eV."]}, "run_times": {"this_property": ["Our DFT code, r²SCAN single point with density of states (8 atoms, 324 k-points, 2,023-point k-mesh for the density of states): 11 s on 16 vCPUs (Intel Xeon)."]}}